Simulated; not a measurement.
{"formula": "BiInS3", "space_group": "Pnma", "property": "point defect", "of": {"defect": "interstitial S"}, "method": {"name": "HSE06 supercell at one k-point, with the atoms held where r²SCAN+rVV10 left them after a search in PBEsol, and corrected for its size", "program": "VASP 6.6.1, with our DFT code for the band gap and the permittivities, and pydefect 0.10.1 for the correction", "known_error": "This sort of defect wasn't checked systematically, but donors' levels deeper than 0.1 eV were 0.3 eV from measured ones on average, and anion vacancies' 0.5 eV."}, "notes": ["Charges from +4 to −2 were calculated, in a supercell of 60 atoms whose images lie 10.1 Å apart. There, at one mean-value k-point, away from Γ, VASP relaxed 24 defect structures with PBEsol, and then, with r²SCAN+rVV10, the best at each charge that the defect held. A relaxation stops, often at its first step in the second functional, once it is predicted to gain under 4 meV more in the first or 8 meV in the second, and that gain is counted. One that runs out of steps may have up to 50 meV left. The size correction (after Kumagai and Oba) uses a static permittivity of 18 to 35 by axis.", "The search stops at a charge of +4, though the defect has more electrons to lose. So a level may be missing where the Fermi level is low.", "Only its likeliest places were calculated, so a lower one may have been missed. Only the nearest neighbours are listed, so longer bonds may be left out.", "The remaining notes are on the crystal's structure and ground state.", "Without spin–orbit coupling, the gap in r²SCAN+rVV10 of a compound of Pb, Bi or Po can be far wider than the real one, as it is in PbTe and Bi₂Te₃.", "With spin–orbit coupling a gap in r²SCAN+rVV10 is usually too narrow, so it needn't be nearer the real one than the gap without."], "caution": "The crystal's structure or ground state is in some doubt; see the notes after the results.", "structure": {"cell": {"a": 9.333, "b": 3.903, "c": 13.11}, "sites": [["Bi", "4c", 0.0166, 0.25, 0.155], ["In", "4c", 0.1571, 0.25, 0.5428], ["S", "4c", 0.1605, 0.25, 0.9776], ["S", "4c", 0.3053, 0.25, 0.7095], ["S", "4c", 0.4965, 0.25, 0.1153]], "relaxed_in": "r²SCAN+rVV10", "starting_structure": "a calculated one from the Alexandria database"}, "values": {"host_band_gap_eV": 2.17, "stable_charges": [4, 2, 0], "further_charges_may_be_stable": true, "transition_levels": [{"charges": "+4/+2", "above_valence_band_eV": 0.59, "below_conduction_band_eV": 1.59}, {"charges": "+2/0", "above_valence_band_eV": 1.09, "below_conduction_band_eV": 1.08}]}, "ground_state": {"method": "r²SCAN+rVV10", "program": "our DFT code", "energy_above_hull_meV_per_atom": 0, "magnetic_order": "none"}, "notes_on_the_results": {"notes": ["VASP then ran HSE06 on five of the defect's structures and on the perfect cell, with the atoms held. Those are the states that were stable in r²SCAN or might become so, and the hybrid hasn't tested any other charge. The valence-band top is the perfect cell's highest level, moved by r²SCAN's step from its k-point to the true top, and the gap of 2.2 eV is HSE06's by our DFT code. These values leave out spin–orbit coupling, which narrows the ground state's gap by 0.32 eV.", "As the Fermi level rises through the gap, the defect's charge goes from +4 to +2, then 0. (+4/+2) lies 0.59 eV above the valence-band top and 1.59 eV below the conduction-band bottom. It takes more than one electron at once (negative U), and there the charge +3 lies 0.62 eV higher. (+2/0) lies 1.09 eV above the valence-band top and 1.08 eV below the conduction-band bottom. It takes more than one electron at once (negative U), and there the charge +1 lies 0.53 eV higher. No negative state was found to be stable in the gap.", "Counting from the valence-band top, the study from r²SCAN+rVV10's energies, in the same gap, has (+4/+2) at 0.53 eV; (+2/0) at 0.93 eV.", "At a charge of 0, it has 1 S at 2.02 Å. At a charge of +2, it has 2 S at 2.03 to 2.08 Å. At a charge of +4, it has 3 S at 2.07 Å.", "The remaining notes are on the crystal's structure and ground state.", "Learned potentials relaxed some other structures of this formula and put them higher, and DFT didn't calculate them, so one may still be lower."]}, "run_times": {"this_property": ["Our DFT code, r²SCAN single point, 2 runs (20 atoms): 10 s (20 k-points) and 20 s (84 k-points) on 4 vCPUs (AMD EPYC).", "Our DFT code, r²SCAN single point with band energies, 2 runs (20 atoms, 20 k-points): 10 s (bands at 32 k-points) and 13 s (bands at 67 k-points) on 16 vCPUs (AMD EPYC).", "Our DFT code, r²SCAN single point with band energies, 3 runs (20 atoms): from 15 s (20 k-points, bands at 10 k-points) to 16 s (20 k-points, bands at 17 k-points) on 4 vCPUs (AMD EPYC), summing to 46 s.", "Our DFT code, HSE06 single point with band energies (20 atoms, 24 k-points, bands at 3 k-points): 90 s on 32 vCPUs (AMD EPYC).", "Our DFT code, r²SCAN DFPT Γ-point phonons, permittivity and Born charges with their ground state (20 atoms, 36 k-points, further k-points of its own for the field's response): 70 s on 16 vCPUs (AMD EPYC).", "pydefect, finite-size charge corrections, 28 runs: 2 to 4 s each on 4 vCPUs (AMD EPYC), summing to 68 s.", "Its runs, timed or not, include those on the perfect crystal, and the semilocal search for the defect's structures."]}}